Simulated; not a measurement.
{"material": "amorphous Ti₀.₇Hf₀.₃O₁.₇₁N₀.₁₉ on 4H-SiC", "family": "amorphous insulators on GaN and silicon carbide", "design": {"channel": "4H-SiC", "host": "Ti", "guest": "Hf", "share": 0.3, "nitrogen": 0.1}, "what": "one periodic stack of amorphous Ti₀.₇Hf₀.₃O₁.₇₁N₀.₁₉ and 4H-SiC(0001), with two interfaces", "formula": "Hf10Ti23C120H24N8O66Si120", "method": "Quenched from the melt with the learned potential PET-MAD, and partly relaxed in r²SCAN with the channel's inner planes held. The barriers use this stack's line-up, HSE06 edges for the channel, and dielectric-dependent PBE0 edges for the vibrating glass. The channel is two mirrored halves, whose backs are capped with hydrogen and face each other across a gap.", "check_against_measurements": {"summary": "Barriers for holes were compared with 18 photoemission values from three groups, mostly of simple oxides on GaN. A change of insulator within one group's values was 0.63 eV off, against 1.03 eV for predicting no change, but among the metal oxides alone it was hardly better than predicting no change. Barriers for electrons failed the same check (1.6 eV off, no better than no change), and oxynitrides, the interface's own dipole and the other properties are unchecked.", "properties": {"barrier for holes": {"bar": "missed, with an error in a change of 0.63 eV, where 0.5 was allowed and predicting no change gives 1.03", "least_change_taken_as_resolved": "0.65 eV"}}, "failed": {"barrier for electrons": "an error in a change of 1.63 eV, against a bar of 0.50 and 1.60 for predicting no change"}}, "known_limit": "Against 12 measured cases on GaN and SiC, ten of this method's conduction edges were within about 0.8 eV, as often high as low. MgO's was about 3 eV too low, and that of an oxide of Al and Ti 1.5 eV too high. So a change in the barrier for electrons between insulators was no better than predicting none.", "caveats": ["By our own rule, a cell is partly crystallised if its cations' strongest Bragg peak is over half a perfect crystal's. Glassy ones have 0.15 to 0.4 of it, and some lie between.", "The hybrid's gaps of these glasses can miss those of real films by about 2 eV either way. Silica's is 9.9 eV against a measured 8.9 (Afanas'ev and Stesmans, 2000), and MgO's barriers on GaN are 2.3 eV for holes and 0.1 for electrons, against a measured 1.2 and 2.8 (Supardan and colleagues, 2019)."], "quench_ps": 14.1, "partly_crystallised": false, "strongest_bragg_peak_of_the_cations": 0.315, "barriers_ev": {"electrons": -0.125, "holes": 1.235}, "r2scan_gap_at_one_k_point_ev": 1.958, "largest_force_left_ev_angstrom": 0.078, "structure_from_learned_potential": {"lattice_angstrom": [[9.228, 5.328, 0.0], [-9.228, 5.328, 0.0], [0.0, 0.0, 43.048]], "sites_fractional": [["Si", 0.001, 0.5034, 0.6362], ["Si", 0.1604, 0.8343, 0.6368], ["Si", 0.9979, 0.9996, 0.6372], ["Si", 0.1634, 0.3306, 0.6365], ["Si", 0.3307, 0.6707, 0.6385], ["Si", 0.3312, 0.1656, 0.6376], ["Si", 0.4997, 0.4997, 0.636], ["Si", 0.6596, 0.8293, 0.6377], ["Si", 0.493, 0.998, 0.6359], ["Si", 0.664, 0.332, 0.6354], ["Si", 0.8298, 0.6672, 0.6356], ["Si", 0.8284, 0.1667, 0.6375], ["C", 0.1661, 0.6691, 0.6221], ["C", 0.3283, 0.9994, 0.6218], ["C", 0.1644, 0.1651, 0.6219], ["C", 0.3309, 0.5019, 0.6237], ["C", 0.4967, 0.8327, 0.6222], ["C", 0.4969, 0.3318, 0.6219], ["C", 0.6647, 0.6674, 0.6213], ["C", 0.8295, 0.999, 0.6238], ["C", 0.6626, 0.1645, 0.6218], ["C", 0.8326, 0.5011, 0.6217], ["C", 0.9954, 0.8336, 0.6217], ["C", 0.9969, 0.3334, 0.6228], ["Si", 0.167, 0.6673, 0.5783], ["Si", 0.3322, 0.9999, 0.5782], ["Si", 0.1663, 0.166, 0.5783], ["Si", 0.3328, 0.5007, 0.5788], ["Si", 0.4992, 0.8328, 0.5784], ["Si", 0.4991, 0.3327, 0.5782], ["Si", 0.6665, 0.6671, 0.5779], ["Si", 0.8326, 0.9997, 0.5789], ["Si", 0.666, 0.166, 0.5781], ["Si", 0.8334, 0.5005, 0.578], ["Si", 0.9994, 0.8336, 0.578], ["Si", 0.9993, 0.3332, 0.5785], ["C", 0.1667, 0.5, 0.5636], ["C", 0.3333, 0.8333, 0.5636], ["C", 0.1667, 1.0, 0.5636], ["C", 0.3333, 0.3333, 0.5636], ["C", 0.5, 0.6667, 0.5636], ["C", 0.5, 0.1667, 0.5636], ["C", 0.6667, 0.5, 0.5636], ["C", 0.8333, 0.8333, 0.5636], ["C", 0.6667, 1.0, 0.5636], ["C", 0.8333, 0.3333, 0.5636], ["C", 0.0, 0.6667, 0.5636], ["C", 0.0, 0.1667, 0.5636], ["Si", 0.1667, 0.5, 0.5196], ["Si", 0.3333, 0.8333, 0.5196], ["Si", 0.1667, 1.0, 0.5196], ["Si", 0.3333, 0.3333, 0.5196], ["Si", 0.5, 0.6667, 0.5196], ["Si", 0.5, 0.1667, 0.5196], ["Si", 0.6667, 0.5, 0.5196], ["Si", 0.8333, 0.8333, 0.5196], ["Si", 0.6667, 1.0, 0.5196], ["Si", 0.8333, 0.3333, 0.5196], ["Si", 0.0, 0.6667, 0.5196], ["Si", 0.0, 0.1667, 0.5196], ["C", 0.1667, 0.6667, 0.505], ["C", 0.3333, 0.0, 0.505], ["C", 0.1667, 0.1667, 0.505], ["C", 0.3333, 0.5, 0.505], ["C", 0.5, 0.8333, 0.505], ["C", 0.5, 0.3333, 0.505], ["C", 0.6667, 0.6667, 0.505], ["C", 0.8333, 0.0, 0.505], ["C", 0.6667, 0.1667, 0.505], ["C", 0.8333, 0.5, 0.505], ["C", 0.0, 0.8333, 0.505], ["C", 0.0, 0.3333, 0.505], ["Si", 0.1667, 0.6667, 0.4611], ["Si", 0.3333, 0.0, 0.4611], ["Si", 0.1667, 0.1667, 0.4611], ["Si", 0.3333, 0.5, 0.4611], ["Si", 0.5, 0.8333, 0.4611], ["Si", 0.5, 0.3333, 0.4611], ["Si", 0.6667, 0.6667, 0.4611], ["Si", 0.8333, 0.0, 0.4611], ["Si", 0.6667, 0.1667, 0.4611], ["Si", 0.8333, 0.5, 0.4611], ["Si", 0.0, 0.8333, 0.4611], ["Si", 0.0, 0.3333, 0.4611], ["C", 1.0, 0.5, 0.4466], ["C", 0.1667, 0.8333, 0.4466], ["C", 0.0, 0.0, 0.4466], ["C", 0.1667, 0.3333, 0.4466], ["C", 0.3333, 0.6667, 0.4466], ["C", 0.3333, 0.1667, 0.4466], ["C", 0.5, 0.5, 0.4466], ["C", 0.6667, 0.8333, 0.4466], ["C", 0.5, 1.0, 0.4466], ["C", 0.6667, 0.3333, 0.4466], ["C", 0.8333, 0.6667, 0.4466], ["C", 0.8333, 0.1667, 0.4466], ["Si", 1.0, 0.5, 0.4026], ["Si", 0.1667, 0.8333, 0.4026], ["Si", 0.0, 0.0, 0.4026], ["Si", 0.1667, 0.3333, 0.4026], ["Si", 0.3333, 0.6667, 0.4026], ["Si", 0.3333, 0.1667, 0.4026], ["Si", 0.5, 0.5, 0.4026], ["Si", 0.6667, 0.8333, 0.4026], ["Si", 0.5, 1.0, 0.4026], ["Si", 0.6667, 0.3333, 0.4026], ["Si", 0.8333, 0.6667, 0.4026], ["Si", 0.8333, 0.1667, 0.4026], ["C", 0.1667, 0.6667, 0.388], ["C", 0.3333, 0.0, 0.388], ["C", 0.1667, 0.1667, 0.388], ["C", 0.3333, 0.5, 0.388], ["C", 0.5, 0.8333, 0.388], ["C", 0.5, 0.3333, 0.388], ["C", 0.6667, 0.6667, 0.388], ["C", 0.8333, 0.0, 0.388], ["C", 0.6667, 0.1667, 0.388], ["C", 0.8333, 0.5, 0.388], ["C", 0.0, 0.8333, 0.388], ["C", 0.0, 0.3333, 0.388], ["H", 0.1667, 0.6667, 0.3631], ["H", 0.3333, 0.0, 0.3631], ["H", 0.1667, 0.1667, 0.3631], ["H", 0.3333, 0.5, 0.3631], ["H", 0.5, 0.8333, 0.3631], ["H", 0.5, 0.3333, 0.3631], ["H", 0.6667, 0.6667, 0.3631], ["H", 0.8333, 0.0, 0.3631], ["H", 0.6667, 0.1667, 0.3631], ["H", 0.8333, 0.5, 0.3631], ["H", 0.0, 0.8333, 0.3631], ["H", 0.0, 0.3333, 0.3631], ["Si", 0.0012, 0.5013, 0.0017], ["Si", 0.166, 0.8338, 0.9981], ["Si", 0.9964, 0.0018, 0.9992], ["Si", 0.1664, 0.3394, 0.0007], ["Si", 0.338, 0.6717, 0.9992], ["Si", 0.3302, 0.172, 0.9982], ["Si", 0.4973, 0.5013, 0.0002], ["Si", 0.6694, 0.8408, 0.0004], ["Si", 0.4995, 0.0019, 0.0008], ["Si", 0.6669, 0.3372, 0.0002], ["Si", 0.8344, 0.667, 0.9988], ["Si", 0.8394, 0.1705, 0.0005], ["C", 0.1697, 0.6705, 0.0139], ["C", 0.3313, 0.0033, 0.013], ["C", 0.1646, 0.1696, 0.0138], ["C", 0.3341, 0.5042, 0.0147], ["C", 0.5006, 0.8366, 0.0153], ["C", 0.4984, 0.3347, 0.0145], ["C", 0.6671, 0.6688, 0.0132], ["C", 0.8346, 0.0035, 0.0158], ["C", 0.6685, 0.1694, 0.0133], ["C", 0.834, 0.5018, 0.0151], ["C", 0.0005, 0.8352, 0.0132], ["C", 0.0011, 0.3365, 0.0158], ["Si", 0.1676, 0.6678, 0.0582], ["Si", 0.3324, 0.0004, 0.0578], ["Si", 0.1663, 0.167, 0.058], ["Si", 0.3336, 0.501, 0.0586], ["Si", 0.4999, 0.8337, 0.0587], ["Si", 0.4994, 0.3334, 0.0583], ["Si", 0.6669, 0.6669, 0.0579], ["Si", 0.8337, 0.0006, 0.0589], ["Si", 0.6671, 0.167, 0.0582], ["Si", 0.8332, 0.5004, 0.0587], ["Si", 0.0001, 0.8335, 0.0578], ["Si", 0.0002, 0.3335, 0.0591], ["C", 0.1667, 0.5, 0.073], ["C", 0.3333, 0.8333, 0.073], ["C", 0.1667, 1.0, 0.073], ["C", 0.3333, 0.3333, 0.073], ["C", 0.5, 0.6667, 0.073], ["C", 0.5, 0.1667, 0.073], ["C", 0.6667, 0.5, 0.073], ["C", 0.8333, 0.8333, 0.073], ["C", 0.6667, 1.0, 0.073], ["C", 0.8333, 0.3333, 0.073], ["C", 0.0, 0.6667, 0.073], ["C", 0.0, 0.1667, 0.073], ["Si", 0.1667, 0.5, 0.117], ["Si", 0.3333, 0.8333, 0.117], ["Si", 0.1667, 1.0, 0.117], ["Si", 0.3333, 0.3333, 0.117], ["Si", 0.5, 0.6667, 0.117], ["Si", 0.5, 0.1667, 0.117], ["Si", 0.6667, 0.5, 0.117], ["Si", 0.8333, 0.8333, 0.117], ["Si", 0.6667, 1.0, 0.117], ["Si", 0.8333, 0.3333, 0.117], ["Si", 0.0, 0.6667, 0.117], ["Si", 0.0, 0.1667, 0.117], ["C", 0.1667, 0.6667, 0.1316], ["C", 0.3333, 0.0, 0.1316], ["C", 0.1667, 0.1667, 0.1316], ["C", 0.3333, 0.5, 0.1316], ["C", 0.5, 0.8333, 0.1316], ["C", 0.5, 0.3333, 0.1316], ["C", 0.6667, 0.6667, 0.1316], ["C", 0.8333, 0.0, 0.1316], ["C", 0.6667, 0.1667, 0.1316], ["C", 0.8333, 0.5, 0.1316], ["C", 0.0, 0.8333, 0.1316], ["C", 0.0, 0.3333, 0.1316], ["Si", 0.1667, 0.6667, 0.1755], ["Si", 0.3333, 0.0, 0.1755], ["Si", 0.1667, 0.1667, 0.1755], ["Si", 0.3333, 0.5, 0.1755], ["Si", 0.5, 0.8333, 0.1755], ["Si", 0.5, 0.3333, 0.1755], ["Si", 0.6667, 0.6667, 0.1755], ["Si", 0.8333, 0.0, 0.1755], ["Si", 0.6667, 0.1667, 0.1755], ["Si", 0.8333, 0.5, 0.1755], ["Si", 0.0, 0.8333, 0.1755], ["Si", 0.0, 0.3333, 0.1755], ["C", 1.0, 0.5, 0.19], ["C", 0.1667, 0.8333, 0.19], ["C", 0.0, 0.0, 0.19], ["C", 0.1667, 0.3333, 0.19], ["C", 0.3333, 0.6667, 0.19], ["C", 0.3333, 0.1667, 0.19], ["C", 0.5, 0.5, 0.19], ["C", 0.6667, 0.8333, 0.19], ["C", 0.5, 1.0, 0.19], ["C", 0.6667, 0.3333, 0.19], ["C", 0.8333, 0.6667, 0.19], ["C", 0.8333, 0.1667, 0.19], ["Si", 1.0, 0.5, 0.234], ["Si", 0.1667, 0.8333, 0.234], ["Si", 0.0, 0.0, 0.234], ["Si", 0.1667, 0.3333, 0.234], ["Si", 0.3333, 0.6667, 0.234], ["Si", 0.3333, 0.1667, 0.234], ["Si", 0.5, 0.5, 0.234], ["Si", 0.6667, 0.8333, 0.234], ["Si", 0.5, 1.0, 0.234], ["Si", 0.6667, 0.3333, 0.234], ["Si", 0.8333, 0.6667, 0.234], ["Si", 0.8333, 0.1667, 0.234], ["C", 0.1667, 0.6667, 0.2486], ["C", 0.3333, 0.0, 0.2486], ["C", 0.1667, 0.1667, 0.2486], ["C", 0.3333, 0.5, 0.2486], ["C", 0.5, 0.8333, 0.2486], ["C", 0.5, 0.3333, 0.2486], ["C", 0.6667, 0.6667, 0.2486], ["C", 0.8333, 0.0, 0.2486], ["C", 0.6667, 0.1667, 0.2486], ["C", 0.8333, 0.5, 0.2486], ["C", 0.0, 0.8333, 0.2486], ["C", 0.0, 0.3333, 0.2486], ["H", 0.1667, 0.6667, 0.2735], ["H", 0.3333, 0.0, 0.2735], ["H", 0.1667, 0.1667, 0.2735], ["H", 0.3333, 0.5, 0.2735], ["H", 0.5, 0.8333, 0.2735], ["H", 0.5, 0.3333, 0.2735], ["H", 0.6667, 0.6667, 0.2735], ["H", 0.8333, 0.0, 0.2735], ["H", 0.6667, 0.1667, 0.2735], ["H", 0.8333, 0.5, 0.2735], ["H", 0.0, 0.8333, 0.2735], ["H", 0.0, 0.3333, 0.2735], ["O", 0.8684, 0.182, 0.9625], ["O", 0.9847, 0.3529, 0.7867], ["O", 0.2211, 0.0329, 0.8974], ["N", 0.8346, 0.6469, 0.9586], ["O", 0.1247, 0.1289, 0.7812], ["O", 0.5559, 0.1959, 0.9086], ["O", 0.3618, 0.6881, 0.9609], ["Ti", 0.1073, 0.9405, 0.7984], ["Hf", 0.3374, 0.5763, 0.7567], ["O", 0.6767, 0.3366, 0.6729], ["Ti", 0.9644, 0.5934, 0.8674], ["O", 0.6582, 0.5293, 0.8408], ["Ti", 1.0, 0.8537, 0.7067], ["O", 0.9754, 0.9986, 0.9616], ["O", 0.7382, 0.5171, 0.9029], ["N", 0.4806, 0.8048, 0.7617], ["O", 0.1462, 0.01, 0.7251], ["N", 0.1292, 0.7965, 0.7813], ["O", 0.2788, 0.3162, 0.7309], ["O", 0.6367, 0.8082, 0.6755], ["O", 0.0173, 0.7507, 0.8999], ["Ti", 0.9938, 0.1941, 0.7728], ["O", 0.1288, 0.3032, 0.908], ["Ti", 0.3439, 0.85, 0.7826], ["N", 0.3232, 0.1823, 0.9578], ["O", 0.9308, 0.7392, 0.8463], ["O", 0.809, 0.3461, 0.7336], ["Ti", 0.3119, 0.3288, 0.9355], ["Ti", 0.3249, 0.2483, 0.7658], ["O", 0.8129, 0.5462, 0.7797], ["Ti", 0.6439, 0.6349, 0.7024], ["N", 0.4089, 0.2761, 0.8416], ["O", 0.8194, 0.0499, 0.7842], ["O", 0.304, 0.4147, 0.786], ["O", 0.6813, 0.2593, 0.7921], ["O", 0.1584, 0.3101, 0.674], ["O", 0.4564, 0.383, 0.9074], ["Ti", 0.999, 0.6581, 0.9369], ["O", 0.4774, 0.9882, 0.6736], ["Hf", 0.8345, 0.2949, 0.8251], ["Hf", 0.7223, 0.8488, 0.7658], ["N", 0.138, 0.8253, 0.6764], ["O", 0.3502, 0.5489, 0.8443], ["O", 0.1577, 0.6493, 0.8639], ["O", 0.5131, 0.3828, 0.7819], ["O", 0.4341, 0.9179, 0.9056], ["O", 0.4874, 0.9923, 0.9621], ["O", 0.3238, 0.077, 0.7875], ["Ti", 0.1699, 0.7021, 0.7007], ["O", 0.0427, 0.0758, 0.8491], ["O", 0.423, 0.9309, 0.817], ["Ti", 0.6477, 0.3523, 0.7619], ["O", 0.8975, 0.8477, 0.7921], ["O", 0.0057, 0.9985, 0.6759], ["O", 0.239, 0.6335, 0.7944], ["Ti", 0.4042, 0.0709, 0.7083], ["O", 0.4612, 0.2144, 0.7386], ["Hf", 0.0267, 0.5789, 0.7729], ["Ti", 0.0075, 0.3528, 0.9312], ["O", 0.3245, 0.69, 0.6772], ["O", 0.8544, 0.1919, 0.9082], ["O", 0.8016, 0.3921, 0.8624], ["O", 0.723, 0.9631, 0.7261], ["Ti", 0.5079, 0.8453, 0.939], ["O", 0.1652, 0.5682, 0.7373], ["O", 0.0443, 0.3437, 0.8476], ["Ti", 0.0553, 0.9348, 0.875], ["O", 0.7972, 0.1173, 0.8521], ["O", 0.16, 0.8216, 0.959], ["O", 0.9774, 0.5293, 0.8221], ["N", 0.3295, 0.1615, 0.6778], ["O", 0.9954, 0.5, 0.9097], ["Ti", 0.1846, 0.1839, 0.6987], ["O", 0.5847, 0.0826, 0.7218], ["O", 0.9751, 0.2007, 0.7316], ["O", 0.4864, 0.4893, 0.9614], ["Hf", 0.5871, 0.3505, 0.8724], ["O", 0.8245, 0.6663, 0.6746], ["Ti", 0.7909, 0.159, 0.717], ["Hf", 0.6444, 0.082, 0.8868], ["O", 0.5061, 0.6481, 0.7247], ["O", 0.6623, 0.9187, 0.9074], ["Hf", 0.4593, 0.4714, 0.8215], ["O", 0.1935, 0.9629, 0.8385], ["Ti", 0.8382, 0.0078, 0.9356], ["Ti", 0.9842, 0.174, 0.8724], ["O", 0.1719, 0.3593, 0.9626], ["O", 0.3207, 0.8708, 0.7241], ["Hf", 0.515, 0.8608, 0.7108], ["O", 0.5195, 0.5092, 0.6734], ["O", 0.0067, 0.4994, 0.9637], ["O", 0.8213, 0.1697, 0.6757], ["O", 0.0076, 0.5181, 0.6748], ["Hf", 0.3658, 0.0464, 0.9273], ["Ti", 0.1797, 0.538, 0.8359], ["Ti", 0.6582, 0.4922, 0.9395], ["O", 0.5703, 0.1578, 0.8512], ["Hf", 0.8252, 0.4842, 0.7006], ["O", 0.6712, 0.5015, 0.7245], ["Ti", 0.7964, 0.6605, 0.8112], ["Ti", 0.3883, 0.0965, 0.8292], ["N", 0.6739, 0.8677, 0.9612], ["O", 0.6282, 0.67, 0.7961], ["O", 0.9962, 0.6684, 0.7244], ["O", 0.665, 0.3493, 0.9622], ["O", 0.9396, 0.992, 0.8999], ["O", 0.8197, 0.7939, 0.7278]]}, "structure_after_r2scan": {"lattice_angstrom": [[9.228, 5.328, 0.0], [-9.228, 5.328, 0.0], [0.0, 0.0, 43.048]], "sites_fractional": [["Si", 0.0052, 0.5016, 0.6359], ["Si", 0.1637, 0.8322, 0.6365], ["Si", 0.0005, 0.9979, 0.637], ["Si", 0.1676, 0.3287, 0.6371], ["Si", 0.3346, 0.6696, 0.6377], ["Si", 0.335, 0.1641, 0.6379], ["Si", 0.5028, 0.4988, 0.6365], ["Si", 0.6632, 0.8285, 0.6374], ["Si", 0.4982, 0.9974, 0.635], ["Si", 0.6679, 0.3313, 0.6357], ["Si", 0.8327, 0.6653, 0.6355], ["Si", 0.8329, 0.166, 0.6368], ["C", 0.169, 0.6676, 0.6217], ["C", 0.332, 0.9983, 0.6218], ["C", 0.1675, 0.1636, 0.6221], ["C", 0.3339, 0.5003, 0.6238], ["C", 0.5003, 0.8318, 0.6218], ["C", 0.5003, 0.3313, 0.6223], ["C", 0.6674, 0.6659, 0.6215], ["C", 0.8325, 0.998, 0.6236], ["C", 0.6666, 0.1645, 0.6217], ["C", 0.8359, 0.4998, 0.6219], ["C", 0.9979, 0.8321, 0.6217], ["C", 0.0014, 0.3323, 0.6227], ["Si", 0.1674, 0.667, 0.5781], ["Si", 0.3326, 0.9997, 0.5782], ["Si", 0.167, 0.1658, 0.5784], ["Si", 0.3333, 0.5003, 0.5789], ["Si", 0.4998, 0.8326, 0.5781], ["Si", 0.4995, 0.3325, 0.5784], ["Si", 0.6669, 0.6667, 0.578], ["Si", 0.833, 0.9994, 0.5788], ["Si", 0.6667, 0.1662, 0.578], ["Si", 0.8339, 0.5002, 0.578], ["Si", 0.9996, 0.8333, 0.578], ["Si", 0.0002, 0.333, 0.5784], ["C", 0.1667, 0.5, 0.5636], ["C", 0.3333, 0.8333, 0.5636], ["C", 0.1667, 1.0, 0.5636], ["C", 0.3333, 0.3333, 0.5636], ["C", 0.5, 0.6667, 0.5636], ["C", 0.5, 0.1667, 0.5636], ["C", 0.6667, 0.5, 0.5636], ["C", 0.8333, 0.8333, 0.5636], ["C", 0.6667, 1.0, 0.5636], ["C", 0.8333, 0.3333, 0.5636], ["C", 0.0, 0.6667, 0.5636], ["C", 0.0, 0.1667, 0.5636], ["Si", 0.1667, 0.5, 0.5196], ["Si", 0.3333, 0.8333, 0.5196], ["Si", 0.1667, 1.0, 0.5196], ["Si", 0.3333, 0.3333, 0.5196], ["Si", 0.5, 0.6667, 0.5196], ["Si", 0.5, 0.1667, 0.5196], ["Si", 0.6667, 0.5, 0.5196], ["Si", 0.8333, 0.8333, 0.5196], ["Si", 0.6667, 1.0, 0.5196], ["Si", 0.8333, 0.3333, 0.5196], ["Si", 0.0, 0.6667, 0.5196], ["Si", 0.0, 0.1667, 0.5196], ["C", 0.1667, 0.6667, 0.505], ["C", 0.3333, 0.0, 0.505], ["C", 0.1667, 0.1667, 0.505], ["C", 0.3333, 0.5, 0.505], ["C", 0.5, 0.8333, 0.505], ["C", 0.5, 0.3333, 0.505], ["C", 0.6667, 0.6667, 0.505], ["C", 0.8333, 0.0, 0.505], ["C", 0.6667, 0.1667, 0.505], ["C", 0.8333, 0.5, 0.505], ["C", 0.0, 0.8333, 0.505], ["C", 0.0, 0.3333, 0.505], ["Si", 0.1667, 0.6667, 0.4611], ["Si", 0.3333, 0.0, 0.4611], ["Si", 0.1667, 0.1667, 0.4611], ["Si", 0.3333, 0.5, 0.4611], ["Si", 0.5, 0.8333, 0.4611], ["Si", 0.5, 0.3333, 0.4611], ["Si", 0.6667, 0.6667, 0.4611], ["Si", 0.8333, 0.0, 0.4611], ["Si", 0.6667, 0.1667, 0.4611], ["Si", 0.8333, 0.5, 0.4611], ["Si", 0.0, 0.8333, 0.4611], ["Si", 0.0, 0.3333, 0.4611], ["C", 1.0, 0.5, 0.4466], ["C", 0.1667, 0.8333, 0.4466], ["C", 0.0, 0.0, 0.4466], ["C", 0.1667, 0.3333, 0.4466], ["C", 0.3333, 0.6667, 0.4466], ["C", 0.3333, 0.1667, 0.4466], ["C", 0.5, 0.5, 0.4466], ["C", 0.6667, 0.8333, 0.4466], ["C", 0.5, 1.0, 0.4466], ["C", 0.6667, 0.3333, 0.4466], ["C", 0.8333, 0.6667, 0.4466], ["C", 0.8333, 0.1667, 0.4466], ["Si", 1.0, 0.5, 0.4026], ["Si", 0.1667, 0.8333, 0.4026], ["Si", 0.0, 0.0, 0.4026], ["Si", 0.1667, 0.3333, 0.4026], ["Si", 0.3333, 0.6667, 0.4026], ["Si", 0.3333, 0.1667, 0.4026], ["Si", 0.5, 0.5, 0.4026], ["Si", 0.6667, 0.8333, 0.4026], ["Si", 0.5, 1.0, 0.4026], ["Si", 0.6667, 0.3333, 0.4026], ["Si", 0.8333, 0.6667, 0.4026], ["Si", 0.8333, 0.1667, 0.4026], ["C", 0.1667, 0.6667, 0.388], ["C", 0.3333, 0.0, 0.388], ["C", 0.1667, 0.1667, 0.388], ["C", 0.3333, 0.5, 0.388], ["C", 0.5, 0.8333, 0.388], ["C", 0.5, 0.3333, 0.388], ["C", 0.6667, 0.6667, 0.388], ["C", 0.8333, 0.0, 0.388], ["C", 0.6667, 0.1667, 0.388], ["C", 0.8333, 0.5, 0.388], ["C", 0.0, 0.8333, 0.388], ["C", 0.0, 0.3333, 0.388], ["H", 0.1667, 0.6667, 0.3631], ["H", 0.3333, 0.0, 0.3631], ["H", 0.1667, 0.1667, 0.3631], ["H", 0.3333, 0.5, 0.3631], ["H", 0.5, 0.8333, 0.3631], ["H", 0.5, 0.3333, 0.3631], ["H", 0.6667, 0.6667, 0.3631], ["H", 0.8333, 0.0, 0.3631], ["H", 0.6667, 0.1667, 0.3631], ["H", 0.8333, 0.5, 0.3631], ["H", 0.0, 0.8333, 0.3631], ["H", 0.0, 0.3333, 0.3631], ["Si", 0.9997, 0.4983, 0.0013], ["Si", 0.1611, 0.8276, 0.9986], ["Si", 0.9955, 0.9991, 0.0001], ["Si", 0.1667, 0.3379, 0.0009], ["Si", 0.3385, 0.6726, 0.9986], ["Si", 0.3279, 0.1687, 0.9996], ["Si", 0.4977, 0.5003, 0.9998], ["Si", 0.6688, 0.841, 0.0002], ["Si", 0.499, 0.002, 0.0012], ["Si", 0.6636, 0.333, 0.0005], ["Si", 0.8337, 0.6647, 0.9991], ["Si", 0.8393, 0.1687, 0.0001], ["C", 0.1684, 0.6667, 0.0139], ["C", 0.3289, 0.9994, 0.0131], ["C", 0.163, 0.1679, 0.0144], ["C", 0.3349, 0.5042, 0.0142], ["C", 0.5002, 0.8366, 0.0152], ["C", 0.4976, 0.3339, 0.0149], ["C", 0.6665, 0.6683, 0.0128], ["C", 0.8339, 0.0024, 0.016], ["C", 0.6686, 0.1681, 0.0137], ["C", 0.8322, 0.4986, 0.0148], ["C", 0.9988, 0.8328, 0.0138], ["C", 0.0009, 0.3348, 0.0156], ["Si", 0.1675, 0.6669, 0.0581], ["Si", 0.3317, 0.9994, 0.0579], ["Si", 0.1657, 0.1667, 0.0583], ["Si", 0.3338, 0.5011, 0.0583], ["Si", 0.4998, 0.8336, 0.0586], ["Si", 0.4993, 0.3335, 0.0585], ["Si", 0.6667, 0.6669, 0.0578], ["Si", 0.8334, 0.0005, 0.0589], ["Si", 0.6675, 0.1669, 0.0582], ["Si", 0.8329, 0.4997, 0.0585], ["Si", 0.9997, 0.8329, 0.058], ["Si", 0.0001, 0.3332, 0.0589], ["C", 0.1667, 0.5, 0.073], ["C", 0.3333, 0.8333, 0.073], ["C", 0.1667, 1.0, 0.073], ["C", 0.3333, 0.3333, 0.073], ["C", 0.5, 0.6667, 0.073], ["C", 0.5, 0.1667, 0.073], ["C", 0.6667, 0.5, 0.073], ["C", 0.8333, 0.8333, 0.073], ["C", 0.6667, 1.0, 0.073], ["C", 0.8333, 0.3333, 0.073], ["C", 0.0, 0.6667, 0.073], ["C", 0.0, 0.1667, 0.073], ["Si", 0.1667, 0.5, 0.117], ["Si", 0.3333, 0.8333, 0.117], ["Si", 0.1667, 1.0, 0.117], ["Si", 0.3333, 0.3333, 0.117], ["Si", 0.5, 0.6667, 0.117], ["Si", 0.5, 0.1667, 0.117], ["Si", 0.6667, 0.5, 0.117], ["Si", 0.8333, 0.8333, 0.117], ["Si", 0.6667, 1.0, 0.117], ["Si", 0.8333, 0.3333, 0.117], ["Si", 0.0, 0.6667, 0.117], ["Si", 0.0, 0.1667, 0.117], ["C", 0.1667, 0.6667, 0.1316], ["C", 0.3333, 0.0, 0.1316], ["C", 0.1667, 0.1667, 0.1316], ["C", 0.3333, 0.5, 0.1316], ["C", 0.5, 0.8333, 0.1316], ["C", 0.5, 0.3333, 0.1316], ["C", 0.6667, 0.6667, 0.1316], ["C", 0.8333, 0.0, 0.1316], ["C", 0.6667, 0.1667, 0.1316], ["C", 0.8333, 0.5, 0.1316], ["C", 0.0, 0.8333, 0.1316], ["C", 0.0, 0.3333, 0.1316], ["Si", 0.1667, 0.6667, 0.1755], ["Si", 0.3333, 0.0, 0.1755], ["Si", 0.1667, 0.1667, 0.1755], ["Si", 0.3333, 0.5, 0.1755], ["Si", 0.5, 0.8333, 0.1755], ["Si", 0.5, 0.3333, 0.1755], ["Si", 0.6667, 0.6667, 0.1755], ["Si", 0.8333, 0.0, 0.1755], ["Si", 0.6667, 0.1667, 0.1755], ["Si", 0.8333, 0.5, 0.1755], ["Si", 0.0, 0.8333, 0.1755], ["Si", 0.0, 0.3333, 0.1755], ["C", 1.0, 0.5, 0.19], ["C", 0.1667, 0.8333, 0.19], ["C", 0.0, 0.0, 0.19], ["C", 0.1667, 0.3333, 0.19], ["C", 0.3333, 0.6667, 0.19], ["C", 0.3333, 0.1667, 0.19], ["C", 0.5, 0.5, 0.19], ["C", 0.6667, 0.8333, 0.19], ["C", 0.5, 1.0, 0.19], ["C", 0.6667, 0.3333, 0.19], ["C", 0.8333, 0.6667, 0.19], ["C", 0.8333, 0.1667, 0.19], ["Si", 1.0, 0.5, 0.234], ["Si", 0.1667, 0.8333, 0.234], ["Si", 0.0, 0.0, 0.234], ["Si", 0.1667, 0.3333, 0.234], ["Si", 0.3333, 0.6667, 0.234], ["Si", 0.3333, 0.1667, 0.234], ["Si", 0.5, 0.5, 0.234], ["Si", 0.6667, 0.8333, 0.234], ["Si", 0.5, 1.0, 0.234], ["Si", 0.6667, 0.3333, 0.234], ["Si", 0.8333, 0.6667, 0.234], ["Si", 0.8333, 0.1667, 0.234], ["C", 0.1667, 0.6667, 0.2486], ["C", 0.3333, 0.0, 0.2486], ["C", 0.1667, 0.1667, 0.2486], ["C", 0.3333, 0.5, 0.2486], ["C", 0.5, 0.8333, 0.2486], ["C", 0.5, 0.3333, 0.2486], ["C", 0.6667, 0.6667, 0.2486], ["C", 0.8333, 0.0, 0.2486], ["C", 0.6667, 0.1667, 0.2486], ["C", 0.8333, 0.5, 0.2486], ["C", 0.0, 0.8333, 0.2486], ["C", 0.0, 0.3333, 0.2486], ["H", 0.1667, 0.6667, 0.2735], ["H", 0.3333, 0.0, 0.2735], ["H", 0.1667, 0.1667, 0.2735], ["H", 0.3333, 0.5, 0.2735], ["H", 0.5, 0.8333, 0.2735], ["H", 0.5, 0.3333, 0.2735], ["H", 0.6667, 0.6667, 0.2735], ["H", 0.8333, 0.0, 0.2735], ["H", 0.6667, 0.1667, 0.2735], ["H", 0.8333, 0.5, 0.2735], ["H", 0.0, 0.8333, 0.2735], ["H", 0.0, 0.3333, 0.2735], ["O", 0.8695, 0.1779, 0.9621], ["O", 0.0177, 0.3513, 0.7839], ["O", 0.2618, 0.0499, 0.9027], ["N", 0.8331, 0.6382, 0.9591], ["O", 0.1517, 0.1184, 0.7843], ["O", 0.6399, 0.23, 0.9069], ["O", 0.3662, 0.6977, 0.9604], ["Ti", 0.1129, 0.921, 0.8039], ["Hf", 0.3687, 0.5909, 0.7596], ["O", 0.6828, 0.335, 0.6733], ["Ti", 0.9991, 0.6077, 0.8624], ["O", 0.6814, 0.5378, 0.8402], ["Ti", 0.0044, 0.8484, 0.7059], ["O", 0.9754, 0.9923, 0.9626], ["O", 0.751, 0.5247, 0.9034], ["N", 0.5063, 0.8231, 0.7626], ["O", 0.1396, 0.9994, 0.7257], ["N", 0.1536, 0.7989, 0.7832], ["O", 0.2874, 0.2926, 0.733], ["O", 0.6435, 0.808, 0.6752], ["O", 0.0314, 0.7523, 0.897], ["Ti", 0.0305, 0.1934, 0.7704], ["O", 0.1549, 0.3104, 0.9076], ["Ti", 0.3753, 0.8679, 0.7861], ["N", 0.3217, 0.1823, 0.9598], ["O", 0.9651, 0.7367, 0.8373], ["O", 0.8302, 0.3448, 0.7326], ["Ti", 0.3172, 0.3232, 0.9365], ["Ti", 0.3465, 0.2365, 0.7673], ["O", 0.837, 0.5394, 0.7794], ["Ti", 0.6525, 0.6269, 0.703], ["N", 0.4341, 0.2778, 0.8437], ["O", 0.8541, 0.0571, 0.7823], ["O", 0.3297, 0.4136, 0.7859], ["O", 0.7154, 0.2545, 0.7909], ["O", 0.1685, 0.3076, 0.6745], ["O", 0.4715, 0.3378, 0.9113], ["Ti", 0.9975, 0.6504, 0.936], ["O", 0.4902, 0.989, 0.6729], ["Hf", 0.8763, 0.3014, 0.8226], ["Hf", 0.7381, 0.8522, 0.7648], ["N", 0.1421, 0.8206, 0.6762], ["O", 0.3852, 0.5558, 0.8455], ["O", 0.1889, 0.6557, 0.8637], ["O", 0.5366, 0.3706, 0.7835], ["O", 0.467, 0.9566, 0.9062], ["O", 0.4935, 0.0035, 0.9625], ["O", 0.3551, 0.0665, 0.7906], ["Ti", 0.1844, 0.7051, 0.7002], ["O", 0.0764, 0.078, 0.8514], ["O", 0.4456, 0.9227, 0.8224], ["Ti", 0.6693, 0.3425, 0.762], ["O", 0.9094, 0.8435, 0.7907], ["O", 0.0093, 0.9938, 0.6757], ["O", 0.2726, 0.6429, 0.7954], ["Ti", 0.4253, 0.0732, 0.7065], ["O", 0.4784, 0.2041, 0.7399], ["Hf", 0.0571, 0.5845, 0.7718], ["Ti", 0.0225, 0.3557, 0.9305], ["O", 0.3319, 0.6899, 0.6764], ["O", 0.8811, 0.1906, 0.9072], ["O", 0.8378, 0.4106, 0.858], ["O", 0.7424, 0.9643, 0.7253], ["Ti", 0.5145, 0.8557, 0.9383], ["O", 0.1997, 0.5804, 0.7377], ["O", 0.082, 0.3495, 0.8466], ["Ti", 0.1007, 0.9518, 0.8813], ["O", 0.8332, 0.1259, 0.8505], ["O", 0.1374, 0.7956, 0.9604], ["O", 0.0207, 0.5307, 0.8197], ["N", 0.3335, 0.154, 0.6785], ["O", 0.0154, 0.4989, 0.9089], ["Ti", 0.1858, 0.1759, 0.6994], ["O", 0.6087, 0.0862, 0.7199], ["O", 0.0002, 0.1911, 0.7291], ["O", 0.4903, 0.4896, 0.9605], ["Hf", 0.6266, 0.3605, 0.8705], ["O", 0.8295, 0.6616, 0.6748], ["Ti", 0.8132, 0.1599, 0.7164], ["Hf", 0.6755, 0.0848, 0.8842], ["O", 0.5245, 0.6571, 0.7258], ["O", 0.6758, 0.9167, 0.9068], ["Hf", 0.4798, 0.467, 0.8215], ["O", 0.2189, 0.9589, 0.8438], ["Ti", 0.8483, 0.0085, 0.9354], ["Ti", 0.0171, 0.1801, 0.8724], ["O", 0.1756, 0.3556, 0.9627], ["O", 0.3383, 0.8781, 0.7219], ["Hf", 0.5328, 0.865, 0.71], ["O", 0.5236, 0.5067, 0.674], ["O", 0.9998, 0.4914, 0.9631], ["O", 0.8338, 0.1719, 0.6751], ["O", 0.0159, 0.5153, 0.6744], ["Hf", 0.4449, 0.1213, 0.928], ["Ti", 0.2163, 0.5453, 0.8361], ["Ti", 0.6625, 0.4893, 0.9393], ["O", 0.5996, 0.1662, 0.8504], ["Hf", 0.8374, 0.4811, 0.7002], ["O", 0.6814, 0.4947, 0.725], ["Ti", 0.8076, 0.6555, 0.8073], ["Ti", 0.4096, 0.0944, 0.8322], ["N", 0.6745, 0.8728, 0.961], ["O", 0.6368, 0.6621, 0.7926], ["O", 0.0116, 0.6643, 0.7249], ["O", 0.6457, 0.3306, 0.9622], ["O", 0.9676, 0.0005, 0.9019], ["O", 0.825, 0.785, 0.7278]]}, "definitions": "The barrier for holes is the channel's valence edge less the insulator's, and that for electrons is the insulator's conduction edge less the channel's. By our own rule, the glass's valence edge passes over one filled level for every 20 anions, which in oxides usually puts it 0.2 to 0.7 eV under the highest, and with nitrogen can put it further. Its conduction edge passes over up to as many empty levels that are spread over fewer than ten atoms.", "run_times": ["r²SCAN and HSE06 on the channel's crystal (8 atoms): 8 s on 16 vCPUs (Intel Xeon).", "melt, quench and vibrations of the glass with PET-MAD, 6 runs (105 atoms): 2,094 to 2,647 s each on 4 vCPUs (AMD EPYC).", "r²SCAN relaxation of the glass in the DFT code, 6 runs (105 atoms): 173 to 1,359 s each on 16 vCPUs (AMD EPYC, Intel Xeon).", "levels of the glass in the DFT code, once with HSE06 and twice with dielectric-dependent PBE0, 6 runs (105 atoms): 289 to 811 s each on 16 vCPUs (AMD EPYC, Intel Xeon).", "melt and quench of the insulator on the channel with PET-MAD, 10 runs (275 atoms): 586 to 1,307 s each on 16 vCPUs (AMD EPYC, Intel Xeon).", "r²SCAN relaxation of the stack in the DFT code, 10 runs (371 atoms): 174 to 463 s each on 16 vCPUs (AMD EPYC, Intel Xeon)."]}